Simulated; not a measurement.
{"formula": "CaHfS3", "space_group": "Pnma", "property": "point defect", "of": {"defect": "S vacancy", "site": ["S", "4c", 0.4672, 0.25, 0.622]}, "method": {"name": "r²SCAN supercell at one k-point, searched from several starting structures in PBEsol, corrected for its size, and set against HSE06's band edges", "program": "VASP 6.6.1, with our DFT code for the band edges and the permittivity, and pydefect 0.10.1 for the correction", "known_error": "Seven anion vacancies' levels were 0.6 eV from measured ones on average; formation energies were 0.5 eV off for Schottky and Frenkel pairs, nearly all in halides, and a like calculation of neutral oxygen vacancies was 0.8 eV off."}, "notes": ["The remaining notes are on the crystal's structure and ground state.", "The gap in r²SCAN is typically 20 to 30% too narrow, by our tests."], "caution": "Some of these results are doubtful; see the notes after them.", "structure": {"cell": {"a": 6.999, "b": 9.562, "c": 6.533}, "sites": [["Ca", "4c", 0.0908, 0.25, 0.4681], ["Hf", "4a", 0, 0, 0], ["S", "4c", 0.4672, 0.25, 0.622], ["S", "8d", 0.1911, 0.5616, 0.6841]], "relaxed_in": "r²SCAN", "starting_structure": "a calculated one from the Materials Project"}, "values": {"host_band_gap_eV": 2.34, "stable_charges": [2, 1, 0], "further_charges_may_be_stable": true, "transition_levels": [{"charges": "+2/+1", "above_valence_band_eV": 2.12, "below_conduction_band_eV": 0.22}, {"charges": "+1/0", "above_valence_band_eV": null, "below_conduction_band_eV": null}], "formation_energy_with_fermi_level_at_valence_band_top_eV": {"+2": -1.79, "+1": 0.33, "0": null}, "formation_energy_with_fermi_level_in_mid_gap_eV": 0.55, "growth_for_these_energies": {"favours_the_defect": "most", "chemical_potentials_from_elements_at_0_K_eV": {"S": -1.85}, "in_equilibrium_with": ["the phases into which the crystal would decompose, in its place", "solid HfS₂ from the Materials Project", "solid Ca₆HfS₈ (structure by analogy)", "solid CaHf₄S₈ (structure by analogy)"]}, "opposite_growth": {"chemical_potentials_from_elements_at_0_K_eV": {"S": -0.07}, "in_equilibrium_with": ["the phases into which the crystal would decompose, in its place", "solid HfS₂ from the Materials Project", "solid HfS₃ from the Materials Project"], "adds_to_formation_energy_eV": 1.78}, "unpaired_electrons": {"+2": 0, "+1": 1}, "capture_of_a_carrier": {"charge_before": 1, "captures": "hole", "zero_phonon_line_eV": 2.12, "relaxation_energy_eV": 0.59, "mean_phonon_energy_meV": 26, "huang_rhys_factor": 22.5, "classical_barrier_to_nonradiative_capture_eV": 1.0, "emission_peak_if_radiative_eV": 1.53, "emission_width_at_300_K_eV": 0.43}}, "ground_state": {"method": "r²SCAN", "program": "our DFT code", "energy_above_hull_meV_per_atom": 30, "magnetic_order": "none"}, "notes_on_the_results": {"notes": ["Charges from +2 to 0 were calculated, in a supercell of 60 atoms whose images lie 9.6 Å apart. There, at one mean-value k-point, away from Γ, VASP relaxed six defect structures with PBEsol, and then, with r²SCAN, the best at each charge that the defect held. A relaxation stops, often at its first step in the second functional, once it is predicted to gain under 4 meV more in the first or 8 meV in the second, and that gain is counted. One that runs out of steps may have up to 50 meV left. The size correction (after Kumagai and Oba) uses a static permittivity of 32 to 34 by axis. Of two sites it is on the one that is lowest at a charge of +2, by 0.29 eV in PBEsol. Its other charges were started only there, and on another site its levels may differ.", "Aligned by the mean electrostatic potential, HSE06's valence-band top lies 0.33 eV below r²SCAN's, and its conduction-band bottom 0.17 eV above r²SCAN's, whose gap is 1.85 eV with the supercell's settings. These values leave out spin–orbit coupling, which narrows the ground state's gap by 0.06 eV. Unless it is said below, a deep level stays put while those edges move, so its depth changes by that edge's shift.", "The level (+1/0) isn't given: a further electron may well be held like the one before it, but this method can't show how deeply. It isn't known whether the defect can turn negative.", "At a charge of +2, its 2 nearest Hf (at first 2.53 Å away) move about 0.35 Å outwards, and its 2 nearest Ca (at first 2.82 Å away) move about 0.15 Å outwards. At a charge of +1, with one unpaired electron and 50% of the atoms' spin on two Hf, its 2 nearest Hf (at first 2.53 Å away) move about 0.2 Å outwards, and its 2 nearest Ca (at first 2.82 Å away) move by under 0.05 Å on average.", "These energies put the crystal 30 meV per atom above its competing phases of other formulas, which is within the functional's error, so it is taken as level with them, which narrows the chemical potentials' range or fixes them.", "At a charge of +1 the defect can capture a hole from the valence-band top, which frees 2.12 eV. The atoms then move, by 3.6 amu^½ Å in mass-weighted distance, and give 0.59 eV to phonons, so the emission peaks at 1.53 eV. Of that relaxation, 0.18 eV is the correction for the cell's size, mostly for the ions' polarisation beyond it. The motion and its forces are only those within the cell. By the forces that set off that motion, the phonons' mean energy is 26 meV, and so the Huang–Rhys factor is 23. That makes the band 0.29 eV wide at half its height in the cold, and 0.43 eV at 300 K. The two states' parabolas cross 1.0 eV up, which is the classical barrier to capture without light. Any error in HSE06's gap passes into these energies. Stiff modes rule the phonons' mean energy, so the Huang–Rhys factor is a lower bound. In our tests in GaN, this method's emission peaks were 0.15 to 0.9 eV too low.", "These further numbers aren't settled. By r²SCAN's own states, at +2, +1 and 0, (+1/0) lies 0.44 eV inside the conduction band. A carrier in a wide orbital is counted from its band edge there, and moves with it from r²SCAN to HSE06. The energy of so spread an electron depends on the cell. At its one k-point, the perfect crystal's lowest empty level lies 0.35 eV above the conduction-band bottom.", "These numbers aren't settled, and are only for information. With the Fermi level at the valence-band top, the formation energy came out at 2.67 eV or less at a charge of 0. A bound isn't a run's energy, but that of the next charge with a weakly bound carrier added.", "With the Fermi level less than 0.89 eV above the valence-band top its energy is below zero, so it would form until it had pushed the Fermi level back."]}, "run_times": {"this_property": ["Our DFT code, r²SCAN single point (20 atoms, 24 k-points): 15 s on 4 vCPUs (AMD EPYC).", "Our DFT code, HSE06 single point with band energies (20 atoms, 24 k-points, bands at 4 k-points): 3.3 min on 16 vCPUs (AMD EPYC).", "Our DFT code, r²SCAN single point with band energies (20 atoms, 54 k-points, bands at 4 k-points): 21 s on 4 vCPUs (AMD EPYC).", "Our DFT code, r²SCAN DFPT Γ-point phonons, permittivity and Born charges with their ground state (20 atoms, 36 k-points, further k-points of its own for the field's response): 2.5 min on 16 vCPUs (AMD EPYC).", "pydefect, finite-size charge corrections, 8 runs: 2 s each on 4 vCPUs (AMD EPYC), summing to 16 s.", "Its runs, timed or not, include those on the perfect crystal, and any on an element, but not those behind its hull of competing phases."]}}